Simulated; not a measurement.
{"formula": "RbYbBr3", "space_group": "Pnma", "property": "electric field gradients and quadrupole couplings", "method": {"name": "r²SCAN+rVV10", "program": "dft", "known_error": "In our tests on 74 crystals, 83 quadrupole couplings of various elements lay typically 10% from the measured ones, and within 25% four times in five, though small ones can be far off."}, "notes": ["The gradients are for atoms at rest. Vzz is the tensor's principal value of largest size. A coupling is the size of eQVzz/h, for the isotope's tabulated quadrupole moment Q (Stone, IAEA, INDC(NDS)-0833, 2021). A site's number counts its element's sites in the structure's order.", "Spin–orbit coupling is left out, which can move the gradients at and beside Yb. In our tests it moved some heavy elements' by next to nothing, and Bi's in Bi₂Se₃ by over half.", "The remaining notes are on the crystal's structure and ground state.", "r²SCAN binds trivalent Yb too weakly, by about 0.6 eV for each Yb atom beyond its usual error, and divalent YbCl₂ by 0.4, in our tests against measurement.", "r²SCAN puts ytterbium's filled 4f states too high, so the real gap may be much wider than r²SCAN's.", "With spin–orbit coupling a gap in r²SCAN+rVV10 is usually too narrow, so it needn't be nearer the real one than the gap without."], "caution": "Some of these results are doubtful; see the notes after them.", "structure": {"cell": {"a": 8.016, "b": 11.112, "c": 7.632}, "sites": [["Rb", "4c", 0.0715, 0.25, 0.4767], ["Yb", "4a", 0, 0, 0], ["Br", "4c", 0.4871, 0.25, 0.5842], ["Br", "8d", 0.198, 0.5422, 0.6931]], "relaxed_in": "r²SCAN+rVV10", "starting_structure": "a calculated one from the Materials Project"}, "values": {"sites": {"Rb": {"Vzz_1e21_V_per_m2": -1.25, "asymmetry": 0.62, "isotope": "87Rb", "quadrupole_coupling_size_MHz": 4.03, "highest_NQR_line_MHz": 2.14}, "Yb": {"Vzz_1e21_V_per_m2": 1.44, "asymmetry": 0.8}, "Br1": {"Vzz_1e21_V_per_m2": 8.39, "asymmetry": 0.31, "Vzz_axis": "along b", "isotope": "79Br", "quadrupole_coupling_size_MHz": 62.6, "highest_NQR_line_MHz": 31.8}, "Br2": {"Vzz_1e21_V_per_m2": 8.34, "asymmetry": 0.21, "Vzz_axis": "towards a neighbouring Yb", "isotope": "79Br", "quadrupole_coupling_size_MHz": 62.2, "highest_NQR_line_MHz": 31.3}}}, "ground_state": {"method": "r²SCAN+rVV10", "program": "dft", "energy_above_hull_meV_per_atom": 9, "magnetic_order": "none"}, "notes_on_the_results": {"notes": ["By Löwdin's projections, Br1's p orbital along the axis of Vzz holds 1.78 electrons, and the two across it 1.85 each on average; Br2's p orbital along the axis of Vzz holds 1.79 electrons, and the two across it 1.86 each on average. These counts move charge from anions to cations, so they compare only between sites with like neighbours, and to about 0.03 electron. In our tests an imbalance of under 0.2 electron followed the gradient poorly.", "Where the asymmetry is near 1, Vzz's sign and axis say little.", "The remaining notes are on the crystal's structure and ground state.", "The crystal lies 9 meV per atom above another structure of this formula, one from Alexandria in space group Cmcm."]}, "run_times": {"this_property": ["r²SCAN+rVV10 single point with electric field gradients (20 atoms, 72 k-points): 18 s on 16 vCPUs (AMD EPYC).", "r²SCAN+rVV10 single point (20 atoms, 72 k-points): 20 s on 16 vCPUs (AMD EPYC).", "Together these used 10 vCPU-minutes."]}}